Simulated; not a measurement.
{"formula": "RbPt2S3", "space_group": "R-3m", "property": "point defect", "of": {"defect": "Se on S's site"}, "method": {"name": "r²SCAN supercell at one k-point, searched from several starting structures in PBEsol, corrected for its size, and set against HSE06's band edges", "program": "VASP 6.6.1, with our DFT code for the band edges and the permittivity, and pydefect 0.10.1 for the correction"}, "notes": ["Charges from +2 to −2 were calculated, in a supercell of 48 atoms whose images lie 10.6 Å apart. There, at one mean-value k-point, away from Γ, VASP relaxed 13 defect structures with PBEsol, and then, with r²SCAN, the best at each charge that the defect held. A relaxation stops, often at its first step in the second functional, once it is predicted to gain under 4 meV more in the first or 8 meV in the second, and that gain is counted. One that runs out of steps may have up to 50 meV left. The size correction (after Kumagai and Oba) uses a static permittivity of 5.3 to 12.5 by axis.", "The remaining notes are on the crystal's structure and ground state.", "The gap in r²SCAN is typically 20 to 30% too narrow, by our tests.", "With spin–orbit coupling a gap in r²SCAN is usually too narrow, so it needn't be nearer the real one than the gap without."], "caution": "Some of these results are doubtful; see the notes after them.", "structure": {"cell": {"a": 7.096, "c": 20.192}, "sites": [["Rb", "6c", 0, 0, 0.194], ["Pt", "3a", 0, 0, 0], ["Pt", "9e", 0.5, 0, 0], ["S", "18h", 0.1628, 0.8372, 0.6086]], "relaxed_in": "r²SCAN", "starting_structure": "a calculated one from the Materials Cloud three-dimensional crystals database, as copied in the data set Massive Atomic Diversity"}, "values": {"host_band_gap_eV": 2.17, "stable_charges": [0], "transition_levels": [], "formation_energy_with_fermi_level_at_valence_band_top_eV": {"0": 0.06, "-1": 2.59, "-2": 5.37}, "formation_energy_with_fermi_level_in_mid_gap_eV": 0.06, "growth_for_these_energies": {"favours_the_defect": "most", "chemical_potentials_from_elements_at_0_K_eV": {"Se": -0.23, "S": -0.34}, "in_equilibrium_with": ["solid RbPt₂Se₃ from the Materials Project"]}}, "ground_state": {"method": "r²SCAN", "program": "our DFT code", "energy_above_hull_meV_per_atom": 0, "magnetic_order": "none"}, "notes_on_the_results": {"notes": ["Aligned by the mean electrostatic potential, HSE06's valence-band top lies 0.49 eV below r²SCAN's, and its conduction-band bottom 0.25 eV above r²SCAN's, whose gap is 1.44 eV with the supercell's settings. These values leave out spin–orbit coupling, which narrows the ground state's gap by 0.10 eV. Unless it is said below, a deep level stays put while those edges move, so its depth changes by that edge's shift.", "The defect is neutral at every Fermi level, with no level in the gap. No negative state was found to be stable in the gap (though the crossing (0/−1) lies only 0.36 eV inside the conduction band).", "At a charge of 0, it has 3 Pt at 2.45 to 2.51 Å, where S had 3 Pt at 2.34 to 2.40 Å.", "At a charge of −1 and −2, where it isn't stable, the last carriers may be the band's own, which only so small a cell holds near the defect. An electron that might trap itself beside it wasn't sought. Only the nearest neighbours are listed, so longer bonds may be left out."], "on_the_method": {"known_error": "This sort of defect wasn't checked systematically, but donors' levels deeper than 0.1 eV were 0.4 eV from measured ones on average, and anion vacancies' 0.6 eV; formation energies were 0.5 eV off for Schottky and Frenkel pairs, nearly all in halides, and a like calculation of neutral oxygen vacancies was 0.8 eV off."}}, "run_times": {"this_property": ["Our DFT code, r²SCAN single point (12 atoms, 50 k-points): 7 s on 4 vCPUs (AMD EPYC).", "Our DFT code, HSE06 single point with band energies (12 atoms, 4×4×4 k-mesh, bands at 1 k-point): 53 s on 16 vCPUs (AMD EPYC).", "Our DFT code, r²SCAN single point with band energies (12 atoms, 4×4×4 k-mesh, bands at 4 k-points): 9 s on 4 vCPUs (AMD EPYC).", "Our DFT code, r²SCAN DFPT Γ-point phonons, permittivity and Born charges with their ground state (12 atoms, 108 k-points, further k-points of its own for the field's response): 54 s on 16 vCPUs (AMD EPYC).", "pydefect, finite-size charge corrections, 13 runs: 2 to 3 s each on 4 vCPUs (AMD EPYC), summing to 30 s.", "Its runs, timed or not, include those on the perfect crystal, and any on an element, but not those behind its hull of competing phases."]}}